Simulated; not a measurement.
{"formula": "Y3MgAgAu2Al2", "space_group": "Amm2", "property": "orbital make-up of the electronic states", "method": {"name": "r²SCAN, with Löwdin's projections of the states", "program": "our DFT code", "known_error": "In our tests on 61 crystals, our DFT code and VASP agreed within 0.05 eV on a centre and 1 point on a share nine times in ten, but another choice of orbitals often changes a share by 10 to 60% of itself, and typically moves a centre by 0.1 eV, or by 0.3 for an early metal's d and 0.7 for a metal's p."}, "notes": ["Our DFT code projects the states on free atoms' orbitals, made orthogonal by Löwdin's method, and our own script averages over energy, so counts and shares are approximate.", "A shell's centre is the mean energy of the middle 80% of its filled states, over all its element's atoms, and its marks are the means around their 10% and 90% points. Its count includes its share of the bonds, so a formally empty shell has one too.", "Energies are from the Fermi level, and states are counted down to −12 eV, or −17 for Y 4d and Al 3p. A shell may have gaps between its marks, so its centre is a mean and needn't be a level. Weight in a distant band can pull a mark far out, and the centre too.", "Densities of states are of both spins, and are converged to about 5%, except beside narrow peaks and in dips. Those at the Fermi level are averaged over about 0.1 eV, so beside a steep edge they take in its tail.", "The rest of the states lies in shells that aren't named, such as most elements' outer s, or in no orbital, as between the atoms. Most metals' empty p shells aren't projected on, so their neighbours' counts and shares take in part of that weight.", "The d shell of Y is wide enough to take in part of the neighbours' states, so its weight in the filled states and at the Fermi level can be too high.", "These states are calculated without spin–orbit coupling, which would split Au 5d."], "structure": {"cell": {"a": 4.015, "b": 12.808, "c": 7.545}, "sites": [["Y", "2a", 0, 0, 0], ["Y", "4d", 0, 0.2093, 0.3803], ["Mg", "2b", 0.5, 0, 0.3445], ["Ag", "2a", 0, 0, 0.5987], ["Au", "4e", 0.5, 0.1692, 0.0867], ["Al", "4e", 0.5, 0.1229, 0.7135]], "relaxed_in": "r²SCAN", "starting_structure": "a calculated one from the Open Quantum Materials Database"}, "values": {"filled_shells": {"Y 4d": {"electrons_per_atom": 2.2, "centre_eV": -2.26, "lower_mark_eV": -5.7, "upper_mark_eV": -0.2}, "Ag 4d": {"electrons_per_atom": 9.7, "centre_eV": -5.67, "lower_mark_eV": -6.3, "upper_mark_eV": -5.0}, "Au 5d": {"electrons_per_atom": 9.5, "centre_eV": -5.27, "lower_mark_eV": -5.7, "upper_mark_eV": -4.6}, "Al 3p": {"electrons_per_atom": 2.6, "centre_eV": -2.51, "lower_mark_eV": -6.0, "upper_mark_eV": -0.4}}, "states_at_the_fermi_level_per_eV_per_atom": 0.55, "mean_states_per_eV_per_atom_in_ranges_from_the_fermi_level": {"−1.5 to 0 eV": 0.56, "−0.3 to 0 eV": 0.61, "0 to 0.3 eV": 0.49, "0 to 1.5 eV": 0.5}, "shares_at_the_fermi_level_percent": {"Y 4d": 52, "Al 3p": 19, "Au 5d": 3, "Ag 4d": 1, "the rest": 25}, "states_at_the_fermi_level_per_eV_per_atom_of_its_element": {"Y 4d": 0.86, "Ag 4d": 0.042, "Au 5d": 0.07, "Al 3p": 0.47}}, "ground_state": {"method": "r²SCAN", "program": "our DFT code", "energy_above_hull_meV_per_atom": 13, "magnetic_order": "none"}, "notes_on_the_results": {"notes": ["Within 1.5 eV of the Fermi level the density of states, per eV and atom and averaged over about 0.1 eV, is highest (0.81) at the upper end of that range. Within 1.5 eV of the Fermi level it is lowest (0.31) at +0.65 eV."]}, "run_times": {"this_property": ["Our DFT code, r²SCAN single point with density of states (9 atoms, 324 k-points, 1,600-point k-mesh for the density of states): 37 s on 16 vCPUs (AMD EPYC)."]}}